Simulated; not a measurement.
{"property": "core-level binding energies and their shifts (XPS)", "surface": "bare AlN(10-10)", "species": "What this step leaves on the surface.", "step": "Dissociative adsorption, on bare AlN(10-10): ZnEt₂ dissociates at its bond to Et", "equation": "ZnEt₂ → ZnEt* + Et*", "notation": "A star marks what is bound to the surface. Et is ethyl.", "molecules": ["ZnEt₂, diethylzinc (DEZ)"], "structure_from": "r²SCAN+rVV10 in our DFT code relaxed it, after a search with a learned potential. In that functional the step's energy is -2.84 eV, where a negative one is downhill. That doesn't show that the step occurs, and the product may have lower forms.", "series": ["Core levels after a step on several surfaces: ZnEt₂ dissociates at its bond to Et, changing the surface"], "slab": "The slab was cut from the bulk crystal, with 4 bilayers and a bare, relaxed back. The lowest 2 are held. Here its cell has 48 Al, 48 N, Zn, 4 C and 10 H in all, on 0.93 nm², which makes 1.08 of the added species per nm².", "definition": "A binding energy is the energy that takes one electron out of that atom's core shell, with the other electrons relaxed and the nuclei held, as in the main line of an X-ray photoelectron spectrum (XPS). It counts from the clean face's vacuum level, with the substrate's own lines held where they are on the clean face, as spectra are aligned in practice. A measured spectrum counts from the sample's Fermi level, and so lies several eV lower, so it's the distances between the lines here, the substrate's included, that compare with one. A shift is this line less the other, so that a positive one is a higher binding energy. Its initial-state part is the change in the depth of the shell's Kohn–Sham level without a hole, and its final-state part is the rest, which is negative where the hole is better screened. Satellites, multiplets and vibrations are left out.", "method": "Plane-wave PAW DFT in VASP 6.6.1, in r²SCAN, HSE06 and PBEsol, all on that one structure, with a cutoff of 450 eV, real-space projectors, Gaussian smearing of 0.05 eV, the Γ point, and the Coulomb kernel cut off across the vacuum. The PAW files are Al_GW, N_GW, Zn, C and H. Each energy is the difference of two self-consistent total energies, with and without the hole (ΔSCF). The hole is spherical and has no spin, and the rest of the core is frozen. The runs have no spin. The electron leaves the slab. Our own classical correction turns the thin slab, with a hole in every cell, into a thick solid with one hole. It treats the hole as a charge in a layered dielectric (after Komsa and Pasquarello, Phys. Rev. Lett. 110, 095505, 2013), whose permittivity is the slab's own answer to a field in r²SCAN. With a hole the bands' fillings are held, with few or no empty bands, so VASP's warnings of too few bands and of their order are expected. The energy is minimised until a step gains under 3 meV, or for at most 16 steps (twice, if those still gain over 30), in PBEsol from the ground state's orbitals, and then in each other functional from the last one's. That aims at the state which grows out of the ground state, though where the hole pulls an empty level down, electrons can drift into it. Charges are Bader's, from critic2, and count the hole's own. They're only a rough guide to a shift, since a hole makes its atom's basin swell, and the border between two atoms of one element moves easily. So a species' gain of Bader electrons overstates what the hole draws from the slab, most of all where its atom is bonded to the surface. A bond here is a distance within about 0.4 Å of the sum of two covalent radii.", "scale": "The calculation gives only differences, so each functional is made to match one measured line of each element, which no shift depends on: Zn 2p3/2 at 1021.8 eV from the Fermi level in zinc (as given by the X-Ray Data Booklet), with HSE06 made to match r²SCAN on ZnMe2 gas instead; C 1s at 290.84 eV in CH4 gas (as given by Wang and Chong, 2025); Al 2p3/2 at 72.7 eV from the Fermi level in aluminium (as given by Preobrajenski et al., 2021), with HSE06 made to match r²SCAN on AlCl3 gas instead; N 1s at 405.52 eV in NH3 gas (as given by Jana and Herbert, 2023). ", "known_errors": "Our lab check was on OH, water and small molecules on oxides, half of them on TiO₂. r²SCAN missed 14 measured shifts between two lines of one element in one sample by 0.30 eV on average, or 11% of their mean size (HSE06 by 0.31 eV and PBEsol by 0.29 eV), and by 1.1 at most, and had the right sign in 14 of the 14 of 0.2 eV or more. It missed 4 distances between lines of unlike elements by 0.34 eV on average, or 0.16% (HSE06 by 0.26 eV and PBEsol by 0.53 eV), and by 0.5 at most. That met our own marks. It had no case like this one, with such a species on this sort of substrate, so these values' errors may be larger. The scale of Zn and Al is set in a metallic crystal, and carries over to other materials less well. On such scales r²SCAN's binding energies of gases were off from measurements by -0.1 to +0.1 eV for Sn, -1.2 to -0.3 eV for Ti, -1.1 to -0.3 eV for Cr, +0.3 to +0.4 eV for Fe and +0.2 to +0.9 eV for Co (at most 0.3%), and no other element was tested. A distance between such a line and another element's has that error too, and shifts between like compounds should be surer. On the molecules by which we chose the PAW files, r²SCAN's shifts differed on average from those of all-electron PySCF, whose whole core relaxes, by 0.14 eV for Zn (6%; 3 molecules; 0.29 eV in the final-state part alone), 0.05 eV for C (1%; 10 molecules; 0.03 eV in the final-state part alone), 0.15 eV for Al (6%; 6 molecules; 0.09 eV in the final-state part alone) and 0.04 eV for N (1%; 8 molecules; 0.02 eV in the final-state part alone). In tests on a few insulators and semiconductors, a line moved by 0.03 eV on average and 0.16 at most with the holes twice as far apart, at the same coverage (21 holes, in PBEsol); by 0.03 eV on average and 0.10 at most with a thicker slab (9 holes, in PBEsol); by 0.01 eV on average and 0.08 at most with a finer k-mesh (15 holes, in PBEsol); by 0.03 eV on average and 0.13 at most with a cutoff of 600 eV and exact projectors (9 holes, in r²SCAN). Between our thin slabs of one compound, the distance of the substrate's own lines from each other varies by up to about 0.4 eV (0.7 in SrTiO₃). No shift of a surface species from a free molecule was checked against measurements, and such a one also has the error of the face's vacuum level. The lines are for this coverage, and include the field of the species in the other cells. In three PBEsol tests outside metals, a quarter of the coverage moved a line by 0.14 to 0.37 eV, or 14 to 27% of the species' change to the vacuum level. A line also depends on its structure: bonds 0.02 Å shorter moved one molecule's Hf 4f by 0.22 eV.", "substrate": {"about": "Its own lines are of a hole on one atom near the clean slab's middle, which is only 4 Å under its outermost atoms, moved by their initial-state shifts to the mean of that element's atoms there.", "binding_energy_eV": {"Al 2p3/2": {"r²SCAN": 77.53, "HSE06": 77.4, "PBEsol": 77.48}, "N 1s": {"r²SCAN": 401.11, "HSE06": 401.12, "PBEsol": 401.35}}, "electronic_permittivity_in_the_slab's_middle_in_r²SCAN": 4.4, "change_of_the_vacuum_level_from_the_clean_face's_in_r²SCAN_eV": -0.43}, "lines": [{"line": "Zn 2p3/2", "atom": "Zn1", "which_is": "Zn in C2H5Zn, bonded to C, and to N of the surface", "atoms_like_it_with_itself": 1, "bond_lengths_ang": {"C": [1.93], "surface N": [1.87]}, "height_over_the_clean_face's_outermost_heavy_atom_ang": 1.7, "binding_energy_eV": {"r²SCAN": 1027.54, "HSE06": 1027.53, "PBEsol": 1027.44}, "shifts": [{"from": "free ZnEt2's Zn bonded to 2 C", "eV": {"r²SCAN": -0.88, "HSE06": -0.88, "PBEsol": -0.93}, "initial-state_part_in_r²SCAN_eV": 0.61, "final-state_part_in_r²SCAN_eV": -1.49}], "in_r²SCAN": {"bader_charge_without_and_with_the_hole_e": [0.86, 1.38], "species'_gain_of_bader_electrons_with_the_hole": 0.26, "correction_for_the_hole's_images_already_included_eV": 3.63}}, {"line": "C 1s", "atom": "C2", "which_is": "C in C2H5, bonded to 2 H and C, and to Al of the surface", "atoms_like_it_with_itself": 1, "bond_lengths_ang": {"H": [1.1, 1.1], "C": [1.54], "surface Al": [2.01]}, "height_over_the_clean_face's_outermost_heavy_atom_ang": 2.1, "binding_energy_eV": {"r²SCAN": 288.31, "HSE06": 288.34, "PBEsol": 288.44}, "shifts": [{"from": "free ZnEt2's C bonded to 2 H, C and Zn", "eV": {"r²SCAN": -1.14, "HSE06": -1.13, "PBEsol": -1.18}, "initial-state_part_in_r²SCAN_eV": 0.0, "final-state_part_in_r²SCAN_eV": -1.14}], "in_r²SCAN": {"bader_charge_without_and_with_the_hole_e": [-0.63, -1.29], "species'_gain_of_bader_electrons_with_the_hole": 0.2, "correction_for_the_hole's_images_already_included_eV": 3.7}}, {"line": "C 1s", "atom": "C3", "which_is": "C in C2H5Zn, bonded to 2 H, C and Zn", "atoms_like_it_with_itself": 1, "bond_lengths_ang": {"H": [1.09, 1.09], "C": [1.54], "Zn": [1.93]}, "height_over_the_clean_face's_outermost_heavy_atom_ang": 3.1, "binding_energy_eV": {"r²SCAN": 289.21, "HSE06": 289.19, "PBEsol": 289.33}, "shifts": [{"from": "free ZnEt2's C bonded to 2 H, C and Zn", "eV": {"r²SCAN": -0.25, "HSE06": -0.28, "PBEsol": -0.28}, "initial-state_part_in_r²SCAN_eV": 1.0, "final-state_part_in_r²SCAN_eV": -1.25}], "in_r²SCAN": {"bader_charge_without_and_with_the_hole_e": [-0.29, -1.13], "species'_gain_of_bader_electrons_with_the_hole": 0.24, "correction_for_the_hole's_images_already_included_eV": 3.86}}, {"line": "C 1s", "atom": "C4", "which_is": "C in C2H5, bonded to 3 H and C", "atoms_like_it_with_itself": 1, "bond_lengths_ang": {"H": [1.1, 1.1, 1.11], "C": [1.54]}, "height_over_the_clean_face's_outermost_heavy_atom_ang": 2.4, "binding_energy_eV": {"r²SCAN": 289.53, "HSE06": 289.53, "PBEsol": 289.52}, "shifts": [{"from": "free ZnEt2's C bonded to 3 H and C", "eV": {"r²SCAN": -0.84, "HSE06": -0.84, "PBEsol": -0.89}, "initial-state_part_in_r²SCAN_eV": 0.71, "final-state_part_in_r²SCAN_eV": -1.55}], "in_r²SCAN": {"bader_charge_without_and_with_the_hole_e": [-0.08, -1.11], "species'_gain_of_bader_electrons_with_the_hole": 0.17, "correction_for_the_hole's_images_already_included_eV": 3.73}}, {"line": "C 1s", "atom": "C5", "which_is": "C in C2H5Zn, bonded to 3 H and C", "atoms_like_it_with_itself": 1, "bond_lengths_ang": {"H": [1.09, 1.1, 1.11], "C": [1.54]}, "height_over_the_clean_face's_outermost_heavy_atom_ang": 2.5, "binding_energy_eV": {"r²SCAN": 290.11, "HSE06": 290.1, "PBEsol": 290.08}, "shifts": [{"from": "free ZnEt2's C bonded to 3 H and C", "eV": {"r²SCAN": -0.26, "HSE06": -0.27, "PBEsol": -0.33}, "initial-state_part_in_r²SCAN_eV": 1.33, "final-state_part_in_r²SCAN_eV": -1.59}], "in_r²SCAN": {"bader_charge_without_and_with_the_hole_e": [-0.07, -1.12], "species'_gain_of_bader_electrons_with_the_hole": 0.18, "correction_for_the_hole's_images_already_included_eV": 3.75}}, {"line": "Al 2p3/2", "atom": "Al6", "which_is": "surface Al bonded to 3 N, and to C of the species", "atoms_like_it_with_itself": 1, "bond_lengths_ang": {"N": [1.9, 1.9, 1.91], "species C": [2.01]}, "height_over_the_clean_face's_outermost_heavy_atom_ang": 0.1, "binding_energy_eV": {"r²SCAN": 77.53, "HSE06": 77.43, "PBEsol": 77.48}, "shifts": [{"from": "the substrate's own line", "eV": {"r²SCAN": 0.0, "HSE06": 0.02, "PBEsol": 0.0}, "initial-state_part_in_r²SCAN_eV": -0.1, "final-state_part_in_r²SCAN_eV": 0.1}], "in_r²SCAN": {"bader_charge_without_and_with_the_hole_e": [2.37, 2.57], "correction_for_the_hole's_images_already_included_eV": 3.44}}, {"line": "N 1s", "atom": "N7", "which_is": "surface N bonded to 3 Al, and to Zn of the species", "atoms_like_it_with_itself": 1, "bond_lengths_ang": {"Al": [1.86, 1.87, 1.91], "species Zn": [1.87]}, "height_over_the_clean_face's_outermost_heavy_atom_ang": 0.0, "binding_energy_eV": {"r²SCAN": 401.12, "HSE06": 401.15, "PBEsol": 401.4}, "shifts": [{"from": "the substrate's own line", "eV": {"r²SCAN": 0.02, "HSE06": 0.03, "PBEsol": 0.04}, "initial-state_part_in_r²SCAN_eV": 0.05, "final-state_part_in_r²SCAN_eV": -0.03}], "in_r²SCAN": {"bader_charge_without_and_with_the_hole_e": [-2.15, -1.65], "correction_for_the_hole's_images_already_included_eV": 3.44}}], "agreement_of_the_functionals": {"shifts_whose_sign_they_agree_on": 5, "shifts_whose_sign_they_disagree_on": 0, "other_shifts_within_0.1_eV_of_zero_in_one_or_more": 2, "their_mean_span": "0.04 eV, or 9% of the shifts' mean size"}, "clean_face's_top_atoms'_binding_energies_in_r²SCAN_eV": ["N bonded to 3 Al, 0.0 Å deep: 400.17", "Al bonded to 3 N, 0.2 Å deep: 78.31", "Al bonded to 4 N, 0.8 Å deep: 77.14", "N bonded to 4 Al, 0.8 Å deep: 401.69"], "structure": {"about": "In Å, with z along the outward normal. The atoms with lines are numbered, and the rest of the species and the slab's nearest atoms follow.", "cell_ang": [[10.556, 0.0, 0.0], [-4.685, 8.773, 0.0], [0.0, 0.0, 23.0]], "atoms": ["Zn1 0.00 0.00 0.00", "C2 1.70 -2.32 0.39", "C3 -1.25 0.37 1.42", "C4 0.52 -3.26 0.72", "C5 -2.59 0.84 0.85", "Al6 1.74 -1.80 -1.55", "N7 0.83 -0.13 -1.67", "H -3.39 0.89 1.60", "H -2.53 1.85 0.42", "H -2.94 0.11 0.09", "H -1.39 -0.56 1.98", "H -0.87 1.11 2.13", "H 0.62 -4.21 0.19", "H 0.43 -3.50 1.78", "H -0.46 -2.81 0.45", "H 1.68 -1.46 1.08", "H 2.63 -2.84 0.63", "Al 1.97 1.12 -2.45", "Al -0.80 -0.36 -2.56", "N 0.67 -3.03 -2.53", "N 3.38 -1.58 -2.48", "Al 7.18 1.25 -1.81", "Al -1.01 -3.14 -1.84", "N 6.35 2.80 -1.68", "N -1.84 -1.57 -1.66", "Al 7.42 4.06 -2.46", "N 9.07 4.26 -1.69", "N 6.15 -0.12 -2.49", "N 8.88 1.32 -2.53", "N 11.63 2.79 -2.51", "N 2.21 0.62 -4.30", "Al 10.16 5.53 -2.42", "N -0.50 -0.85 -4.35", "Al 9.89 2.73 -1.92", "N 3.60 1.33 -1.65", "Al 4.43 -0.22 -1.86", "Al 0.40 -2.51 -4.33", "Al 3.10 -1.06 -4.31", "Al -3.51 -1.80 -2.42", "Al 0.59 0.41 -5.20"]}, "run_times": ["the ground state of a slab in VASP, in PBEsol and then r²SCAN and then HSE06, with its answer to a field (111 atoms): 931 s on 16 vCPUs (AMD EPYC).", "a core hole of a slab in VASP, in PBEsol and then r²SCAN and then HSE06, 7 runs (111 atoms): 266 to 404 s each on 16 vCPUs (AMD EPYC, Intel Xeon)."]}